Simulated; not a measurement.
{"property": "binding energies and charge levels of a defect pair", "host": "4H-SiC", "formula": "SiC", "space_group": "P6_3mc", "defect": "Al on a site of Si next to Si on a site of C", "symbol": "Al_Si–Si_C", "method": "The defects' values and the gaps are calculated by DFT, and not measured. The main ones are the hybrid HSE06's, with r²SCAN's beside them where those were obtained. The program is the DFT code, a plane-wave PAW code, at 420 eV, with one mean-value k-point in each supercell. In every functional the cell is held at r²SCAN's lattice, and the host's sites and the distances between them are r²SCAN's. At each charge r²SCAN relaxed many starts in the small cell (sites, bonds made or broken, spins and random moves), and the best of those in the main cell. HSE06 then relaxed the best few at the charges that might be stable, with further starts where a carrier might settle on one atom. In the main cell the lowest states' energies add r²SCAN's change from that k-point to a 2×2×2 mesh. Charged cells have Kumagai and Oba's correction (Phys. Rev. B 89, 195205), by our own code, with the static permittivity. Band edges are the perfect crystal's in the same functional, a hybrid's from a coarse mesh plus r²SCAN's change to a fine one, and they aren't shifted to the measured gap. As a check of the size, r²SCAN's lowest structures were relaxed again in the large cell. There is no spin–orbit coupling, dispersion term or vibrational energy. Each run's spin is collinear and fixed. Open shells with no net spin were tried only on dangling bonds in a covalent crystal, or where some moments had turned over by themselves. Holes on separate anions were mostly tried only with parallel spins, so their net spin is undecided.", "known_error": "Against 60 measured levels of pairs, most of them in Si and none a deep one in an oxide, this method's HSE06 missed by 0.09 eV on average and by at most 0.42, so close levels or spins may be in the wrong order, and 14 of the 60 came out metastable or at or beyond a band's edge. Against 18 measured binding energies HSE06 missed by 0.21 eV on average and by at most 0.74, nearly always binding too strongly. Other functionals' values weren't checked against measurements. Levels in wide-gap oxides and nitrides are probably less sure, since they move with the share of exact exchange. The large cell moved about 95% of r²SCAN's levels and bindings by 0.09 eV or less, though it tends to move a layered host's further. Searching 61 defects again, with three times the random moves, found a lower state in HSE06 for 5 of them, by 0.2 to 0.5 eV, and at 7 of 183 stable charges.", "definitions": "The two parts are nearest neighbours of their kinds of site, and an interstitial lies beside its partner or on an atom beside it. A binding energy is the separate parts' energy less the pair's, so it's positive where they attract. At a fixed charge the parts share it in the cheapest way that their counted states allow, which may leave a hole (h⁺) or an electron (e⁻) to the crystal. At a given Fermi level each has its own stable charge, and electrons come and go at that level. A neutral defect is the lowest of its neutral state and its charged ones with their carriers given to the crystal, at the band's edge or self-trapped. Each charge has the lowest sites, shape and spin that were found for it, so a level may join states on unlike sites. Levels are thermodynamic. Stable charges, structures and unlabelled values are HSE06's. A level at or just beyond an edge is of a localised state, and may lie inside the real gap, above all where HSE06's is too narrow. Another functional's values are for the same charges, from its own valence band, and may lie outside its own gap. They're left out where no such state was obtained in it, or its lowest isn't counted. A state isn't counted if a carrier has over 30% of its weight spread on the far half of the atoms, so shallow, hydrogen-like levels are missing, and such a donor or acceptor shows as charged across the gap. Nor is one in which the host breaks down at an extreme charge, by joining its anions with more holes than the parts bring or by further atoms leaving their sites, though most that have a milder charge's shape do count, as do most pairs with v_O at +2. Such states weren't searched in full. A state's energy is its cell's less the perfect cell's, with its electrons exchanged at the valence band's top and no reservoir for its atoms. Its nearest atoms are in Å from its middle. An atom's moment is the spin in its share of the cell, which can be a neighbour's dangling bond's. A small v is a vacancy.", "notes_with_values_in_HSE06_unless_they_name_another_method": ["Some of these results are doubtful; see the notes after them."], "band_gap_eV": {"HSE06": 3.14, "r2SCAN": 2.6}, "binding_energies": {"at_fixed_charge": [{"reaction": "Al_Si(0) + Si_C(+1) + 4 h⁺ → Al_Si–Si_C(+5)", "binding_eV": {"HSE06": 1.68}}, {"reaction": "Al_Si(0) + Si_C(+1) + 3 h⁺ → Al_Si–Si_C(+4)", "binding_eV": {"HSE06": 1.65}}, {"reaction": "Al_Si(0) + Si_C(+1) → Al_Si–Si_C(+1)", "binding_eV": {"HSE06": 1.3}}, {"reaction": "Al_Si(-1) + Si_C(+1) → Al_Si–Si_C(0)", "binding_eV": {"HSE06": 0.74, "r2SCAN": 0.62, "r2SCAN_in_the_large_cell": 0.62}}, {"reaction": "Al_Si(-1) + Si_C(0) → Al_Si–Si_C(-1)", "binding_eV": {"HSE06": -0.41, "r2SCAN": -0.43, "r2SCAN_in_the_large_cell": -0.43}}], "by_fermi_level_in_HSE06": [{"fermi_level": "the valence band's top", "reaction": "Al_Si(0) + Si_C(+1) → Al_Si–Si_C(+5) + 4 e⁻", "binding_eV": {"HSE06": 1.68}}, {"fermi_level": "mid-gap", "reaction": "Al_Si(-1) + Si_C(0) → Al_Si–Si_C(-1)", "binding_eV": {"HSE06": -0.41}}, {"fermi_level": "the conduction band's bottom", "reaction": "Al_Si(-1) + Si_C(0) → Al_Si–Si_C(-1)", "binding_eV": {"HSE06": -0.41}}], "between_neutral_defects_in_HSE06": {"binding_eV": {"HSE06": 0.87}, "with_their_carriers_in_the_crystal": []}, "further_apart_in_r2SCAN": {"charge": -1, "about": "Some pairings beyond nearest neighbours, on the nearest pair's kinds of site, each relaxed once at its spin, with no search. A negative energy means that it's bound more strongly.", "pairings": [{"sites_apart_Å": 3.15, "energy_above_the_nearest_pair_eV": {"r2SCAN": -0.62}}, {"sites_apart_Å": 3.61, "energy_above_the_nearest_pair_eV": {"r2SCAN": -0.49}}, {"sites_apart_Å": 4.4, "energy_above_the_nearest_pair_eV": {"r2SCAN": -0.41}}]}}, "stable_charges_in_HSE06": [5, 4, 1, 0, -1], "charge_transition_levels": [{"transition": "(+5/+4)", "above_valence_band_eV": {"HSE06": 0.03, "r2SCAN": -0.32, "r2SCAN_in_the_large_cell": -0.34}, "below_conduction_band_in_HSE06_eV": 3.11}, {"transition": "(+4/+1)", "above_valence_band_eV": {"HSE06": 0.12, "r2SCAN": -0.32, "r2SCAN_in_the_large_cell": -0.32}, "below_conduction_band_in_HSE06_eV": 3.02}, {"transition": "(+1/0)", "above_valence_band_eV": {"HSE06": 0.72, "r2SCAN": 0.38, "r2SCAN_in_the_large_cell": 0.39}, "below_conduction_band_in_HSE06_eV": 2.42}, {"transition": "(0/-1)", "above_valence_band_eV": {"HSE06": 1.45, "r2SCAN": 1.11, "r2SCAN_in_the_large_cell": 1.12}, "below_conduction_band_in_HSE06_eV": 1.69}], "levels_of_metastable_charges_between": [{"transition": "(+4/+3)", "above_valence_band_eV": {"HSE06": 0.54, "r2SCAN": -0.04}, "below_conduction_band_in_HSE06_eV": 2.6}], "parts_alone": {"Al_Si": {"stable_charges_in_HSE06": [0, -1], "charge_transition_levels": [{"transition": "(0/-1)", "above_valence_band_eV": {"HSE06": 0.16}, "below_conduction_band_in_HSE06_eV": 2.98}]}, "Si_C": {"stable_charges_in_HSE06": [1, 0], "charge_transition_levels": [{"transition": "(+1/0)", "above_valence_band_eV": {"HSE06": 0.3, "r2SCAN": 0.05, "r2SCAN_in_the_large_cell": 0.07}, "below_conduction_band_in_HSE06_eV": 2.84}]}}, "states": [{"method": "HSE06, with r²SCAN's change to the finer mesh in its energy", "charge": 5, "stable_for_fermi_levels_eV": [0.0, 0.03], "net_spin_μB": 0, "structure": "One Al lies between the sites, with 3 C at 1.95 to 2.05 Å and 6 Si at 2.37 to 2.62 Å. A 4-fold site of C is empty, 1.50 Å from the Al. Of the host's other atoms, these have drawn together: Si–Si from 3.08 to 2.54 Å, C–Si from 3.15 to 2.15 Å and Si–Si from 3.08 to 2.54 Å.", "energy_eV": {"HSE06": -282.482}, "of_which_Kumagai_Oba_correction_eV": 4.102, "nearest_atoms": ["Al 0.59 -0.34 -0.31", "C 0.96 -0.55 -2.21", "C 2.43 0.34 0.28", "C 0.93 -2.28 0.28", "Si -2.31 1.33 1.02", "Si -0.70 -1.73 1.12", "Si 1.16 1.48 1.13", "Si 0.95 -2.45 -1.68", "Si 2.60 0.40 -1.68", "Si -0.66 0.38 -2.45", "Si 2.56 -1.47 1.00"]}, {"method": "HSE06, with r²SCAN's change to the finer mesh in its energy", "charge": 4, "stable_for_fermi_levels_eV": [0.03, 0.12], "net_spin_μB": 1, "structure": "One Al lies between the sites, with 3 C at 1.99 to 2.13 Å and 5 Si at 2.30 to 2.60 Å. A 4-fold site of C is empty, 1.38 Å from the Al. Of the host's other atoms, these have drawn together: Si–Si from 3.08 to 2.54 Å, C–Si from 3.15 to 2.14 Å and Si–Si from 3.08 to 2.54 Å. Its largest moments, in μB, are 0.23 on Si, 0.22 on Si and 0.15 on Al.", "energy_eV": {"HSE06": -282.452}, "of_which_Kumagai_Oba_correction_eV": 2.69, "nearest_atoms": ["Al 0.54 -0.31 -0.28", "C 1.00 -0.58 -2.20", "Si -2.22 1.27 0.98", "C 2.50 0.31 0.26", "C 0.99 -2.33 0.26", "Si -0.69 -1.72 1.06", "Si 1.15 1.46 1.06", "Si -0.62 0.36 -2.47", "Si 2.63 0.37 -1.67", "Si 0.99 -2.46 -1.67"]}, {"method": "HSE06, with r²SCAN's change to the finer mesh in its energy", "charge": 3, "stable_for_fermi_levels_eV": null, "net_spin_μB": 0, "structure": "One Al lies between the sites, with 4 C at 1.89 to 2.05 Å and 4 Si at 2.36 to 2.51 Å. One Si lies 0.88 Å from a 4-fold site of C, with 1 C at 2.04 Å, 2 Si at 2.25 to 2.27 Å and 1 Al at 2.36 Å. A 4-fold site of Si is empty, 1.02 Å from the Al and 1.37 Å from the Si. Those two atoms are 2.36 Å apart.", "energy_eV": {"HSE06": -281.909}, "of_which_Kumagai_Oba_correction_eV": 1.545}, {"method": "HSE06, with r²SCAN's change to the finer mesh in its energy", "charge": 2, "stable_for_fermi_levels_eV": null, "net_spin_μB": 1, "structure": "One Al lies 0.95 Å from a 4-fold site of Si, with 4 C at 1.90 to 2.11 Å and 4 Si at 2.38 to 2.52 Å. One Si lies 0.55 Å from a 4-fold site of C, with 3 Si at 2.22 to 2.47 Å, 1 Al at 2.38 Å and 1 C at 2.38 Å. Those two atoms are 2.38 Å apart. Its largest moments, in μB, are 0.27 on Si and 0.12 on Si.", "energy_eV": {"HSE06": -282.033}, "of_which_Kumagai_Oba_correction_eV": 0.717}, {"method": "HSE06, with r²SCAN's change to the finer mesh in its energy", "charge": 1, "stable_for_fermi_levels_eV": [0.12, 0.72], "net_spin_μB": 0, "structure": "One Al lies 0.80 Å from a 4-fold site of Si, with 4 C at 1.92 to 2.24 Å and 4 Si at 2.50 to 2.56 Å. One Si lies on a 4-fold site of C, with 3 Si at 2.20 Å and 1 Al at 2.50 Å. Those two atoms are 2.50 Å apart.", "energy_eV": {"HSE06": -282.093}, "of_which_Kumagai_Oba_correction_eV": 0.2, "nearest_atoms": ["Al 0.01 0.00 -1.25", "Si -0.01 0.00 1.25", "C 0.00 -1.91 -1.08", "C -1.65 0.95 -1.06", "C 1.66 0.96 -1.07", "Si 0.00 2.03 2.09", "Si 1.76 -1.01 2.08", "Si -1.77 -1.02 2.09", "C 0.00 0.00 -3.49", "Si 0.00 -1.88 -2.99", "Si 1.63 0.94 -2.99", "Si -1.62 0.93 -2.98"], "next_state_found": {"method": "HSE06, with r²SCAN's change to the finer mesh in its energy", "higher_by_eV": {"HSE06": 0.24}, "net_spin_μB": 0, "structure": "One Si lies on a 4-fold site of C, with 3 Si at 2.17 to 2.18 Å and 1 Al at 2.48 Å. One Al lies 0.47 Å from a 4-fold site of Si, with 3 C at 1.90 to 1.92 Å and 1 Si at 2.48 Å. Those two atoms are 2.48 Å apart."}}, {"method": "HSE06, with r²SCAN's change to the finer mesh in its energy", "charge": 0, "stable_for_fermi_levels_eV": [0.72, 1.45], "net_spin_μB": 1, "structure": "One Al lies 0.55 Å from a 4-fold site of Si, with 3 C at 1.93 Å and 1 Si at 2.36 Å. One Si lies on a 4-fold site of C, with 3 Si at 2.17 Å and 1 Al at 2.36 Å. Those two atoms are 2.36 Å apart. Its largest moments, in μB, are 0.41 on Si and 0.13 on Al.", "energy_eV": {"HSE06": -281.372}, "of_which_Kumagai_Oba_correction_eV": 0, "nearest_atoms": ["Al 0.00 0.00 -1.18", "Si 0.00 0.00 1.18", "C 0.00 -1.92 -1.31", "C -1.67 0.96 -1.31", "C 1.67 0.96 -1.31", "Si 0.00 2.03 1.94", "Si 1.76 -1.01 1.94", "Si -1.76 -1.02 1.94", "C 0.00 0.00 -3.72"], "next_state_found": {"method": "HSE06, with r²SCAN's change to the finer mesh in its energy", "higher_by_eV": {"HSE06": 0.11}, "net_spin_μB": 1, "structure": "One Si lies on a 4-fold site of C, with 3 Si at 2.16 Å and 1 Al at 2.32 Å. One Al lies 0.39 Å from a 4-fold site of Si, with 3 C at 1.93 Å and 1 Si at 2.32 Å. Those two atoms are 2.32 Å apart. Its largest moments, in μB, are 0.39 on Si and 0.16 on Al."}}, {"method": "HSE06, with r²SCAN's change to the finer mesh in its energy", "charge": -1, "stable_for_fermi_levels_eV": [1.45, 3.14], "net_spin_μB": 0, "structure": "One Al lies 0.41 Å from a 4-fold site of Si, with 3 C at 1.95 to 1.96 Å and 1 Si at 2.23 Å. One Si lies on a 4-fold site of C, with 3 Si at 2.14 to 2.15 Å and 1 Al at 2.23 Å. Those two atoms are 2.23 Å apart.", "energy_eV": {"HSE06": -279.924}, "of_which_Kumagai_Oba_correction_eV": 0.124, "nearest_atoms": ["Al 0.00 0.00 -1.11", "Si 0.00 0.00 1.11", "C -1.67 0.96 -1.42", "C 0.00 -1.93 -1.42", "C 1.68 0.97 -1.42", "Si 0.00 1.99 1.90", "Si 1.73 -0.99 1.90", "Si -1.73 -1.00 1.89"], "next_state_found": {"method": "HSE06, with r²SCAN's change to the finer mesh in its energy", "higher_by_eV": {"HSE06": 0.13}, "net_spin_μB": 0, "structure": "One Al lies 0.34 Å from a 4-fold site of Si, with 3 C at 1.95 to 1.96 Å and 1 Si at 2.21 Å. One Si lies on a 4-fold site of C, with 3 Si at 2.14 Å and 1 Al at 2.21 Å. Those two atoms are 2.21 Å apart."}}], "search": {"charges_tried": [-3, -2, -1, 0, 1, 2, 3, 4, 5, 6, 7], "r2SCAN_relaxations_in_the_small_cell": 590, "r2SCAN_relaxations_in_the_main_cell": 60, "HSE06_relaxations": 32}, "host_crystal": {"lattice": "relaxed in r²SCAN", "primitive_cell_Å": ["3.0775 0.0000 0.0000", "-1.5388 2.6652 0.0000", "0.0000 0.0000 10.0765"], "atoms_Å": ["Si 0.0000 0.0000 10.0762", "Si 0.0000 0.0000 5.0380", "Si 0.0000 1.7768 2.5194", "Si 1.5388 0.8884 7.5577", "C 0.0000 0.0000 1.8885", "C 0.0000 0.0000 6.9268", "C 0.0000 1.7768 4.4143", "C 1.5388 0.8884 9.4526"], "static_permittivity_in_r2SCAN_xx_yy_zz": [9.7, 9.7, 10.4], "supercells": {"small": {"atoms": 96, "nearest_image_Å": 10.7}, "main": {"atoms": 160, "nearest_image_Å": 12.3, "matrix": [[0, 4, 0], [2, -1, -1], [-5, -2, 0]], "k_point": [0.188, 0.145, 0.25]}, "large": {"atoms": 320, "nearest_image_Å": 15.9}}}, "notes_on_the_results": {"notes_with_values_in_HSE06_unless_they_name_another_method": ["Al_Si–Si_C(+5) has a charge correction of 4.1 eV, so its energy is less sure.", "Al_Si–Si_C(+5) fits a point charge poorly, so its correction may be off by 0.2 eV, by a rough estimate.", "Al_Si–Si_C(+4) has a charge correction of 2.7 eV, so its energy is less sure."]}, "run_times": ["search of many r²SCAN relaxations, four at a time, in the small cell, 14 runs (96 atoms): 637 to 1,129 s each on 16 vCPUs (AMD EPYC).", "r²SCAN relaxation, in the main cell, 64 runs: 28 to 115 s each on 8 vCPUs (AMD EPYC, Intel Xeon).", "HSE06 band edges, in the primitive cell (8 atoms): 8 s on 32 vCPUs (AMD EPYC).", "r²SCAN band edges, in the primitive cell, 2 runs (8 atoms): 6 to 10 s each on 32 vCPUs (AMD EPYC).", "HSE06 relaxation, in the main cell, 33 runs: 5 to 14 s each on one H100.", "r²SCAN single point, in the main cell on 2×2×2 k-points, 34 runs: 25 to 107 s each on 16 vCPUs (AMD EPYC, Intel Xeon).", "r²SCAN single point, in the main cell, 14 runs: 20 to 56 s each on 8 vCPUs (AMD EPYC, Intel Xeon).", "r²SCAN relaxation, in the large cell: 31 s on 32 vCPUs (AMD EPYC).", "r²SCAN relaxation, in the large cell, 5 runs: 5 to 7 s each on one H100."]}